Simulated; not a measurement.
{"formula": "Ag3Pd3IrO8", "space_group": "C2/m", "property": "orbital make-up of the electronic states", "method": {"name": "r²SCAN, with Löwdin's projections of the states", "program": "our DFT code", "known_error": "In our tests on 61 crystals, our DFT code and VASP agreed within 0.05 eV on a centre and 1 point on a share nine times in ten, but another choice of orbitals often changes a share by 10 to 60% of itself, and typically moves a centre by 0.1 eV, or by 0.3 for an early metal's d and 0.7 for a metal's p."}, "notes": ["Our DFT code projects the states on free atoms' orbitals, made orthogonal by Löwdin's method, and our own script averages over energy, so counts and shares are approximate.", "A shell's centre is the mean energy of the middle 80% of its filled states, over all its element's atoms, and its marks are the means around their 10% and 90% points. Its count includes its share of the bonds, so a formally empty shell has one too.", "What a shell has below the lowest energy that is counted, as in the 2s bands of N, O and F, is left out, so its count can be short.", "Energies are from the Fermi level, and states are counted down to −12 eV. A shell may have gaps between its marks, so its centre is a mean and needn't be a level. Weight in a distant band can pull a mark far out, and the centre too.", "Densities of states are of both spins, and are converged to about 5%, except beside narrow peaks and in dips. Those at the Fermi level are averaged over about 0.1 eV, so beside a steep edge they take in its tail.", "The rest of the states lies in shells that aren't named, such as most elements' outer s, or in no orbital, as between the atoms. Most metals' empty p shells aren't projected on, so their neighbours' counts and shares take in part of that weight.", "These states are calculated without spin–orbit coupling, which would split Ir 5d.", "The remaining notes are on the crystal's structure and ground state.", "Without a U, r²SCAN can turn an insulating oxide or halide with moments into a metal.", "The magnetic orders were compared without spin–orbit coupling, which is strong on Ir, and can change which is lowest.", "r²SCAN can give a metal moments that are too large, or that the real one lacks, and can choose the wrong order."], "caution": "The crystal's structure or ground state is in some doubt; see the notes after the results.", "values": {"filled_shells": {"Ag 4d": {"electrons_per_atom": 9.8, "centre_eV": -2.97, "lower_mark_eV": -4.6, "upper_mark_eV": -1.6}, "Pd 4d": {"electrons_per_atom": 8.3, "centre_eV": -3.06, "lower_mark_eV": -6.7, "upper_mark_eV": -0.9}, "Ir 5d": {"electrons_per_atom": 6.5, "centre_eV": -4.01, "lower_mark_eV": -7.5, "upper_mark_eV": -0.4}, "O 2p": {"electrons_per_atom": 4.9, "centre_eV": -4.38, "lower_mark_eV": -7.1, "upper_mark_eV": -1.1}}, "states_at_the_fermi_level_per_eV_per_atom": 0.21, "mean_states_per_eV_per_atom_in_ranges_from_the_fermi_level": {"−1.5 to 0 eV": 0.74, "−0.3 to 0 eV": 0.36, "0 to 0.3 eV": 0.19, "0 to 1.5 eV": 0.24}, "shares_at_the_fermi_level_percent": {"O 2p": 41, "Ir 5d": 29, "Pd 4d": 16, "Ag 4d": 7, "the rest": 6}, "states_at_the_fermi_level_per_eV_per_atom_of_its_element": {"Ag 4d": 0.077, "Pd 4d": 0.17, "Ir 5d": 0.91, "O 2p": 0.16}}, "structure": {"cell": {"a": 12.416, "b": 6.068, "c": 6.153, "beta": 117.35}, "sites": [["Ag", "2a", 0, 0, 0], ["Ag", "4f", 0.25, 0.25, 0.5], ["Pd", "2d", 0, 0.5, 0.5], ["Pd", "4e", 0.25, 0.25, 0], ["Ir", "2c", 0, 0, 0.5], ["O", "4i", 0.1466, 0, 0.8069], ["O", "4i", 0.3251, 0, 0.237], ["O", "8j", 0.0561, 0.2459, 0.3638]], "relaxed_in": "r²SCAN", "starting_structure": "a calculated one from the Alexandria database"}, "ground_state": {"method": "r²SCAN", "program": "our DFT code", "energy_above_hull_meV_per_atom": 76, "magnetic_order": "antiferromagnetic"}, "notes_on_the_results": {"notes": ["Within 1.5 eV of the Fermi level the density of states, per eV and atom and averaged over about 0.1 eV, is highest (1.01) at the lower end of that range. Within 1.5 eV of the Fermi level it is lowest (0.12) at +0.55 eV.", "The remaining notes are on the crystal's structure and ground state.", "In its magnetic order, a distortion strains the crystal by up to 0.2%, which is averaged out in the structure that is given.", "Spin–orbit coupling takes the ground state's largest spin moment from 0.52 to 0.35 μB."]}, "run_times": {"this_property": ["Our DFT code, r²SCAN single point with density of states (30 atoms, 120 k-points, 800-point k-mesh for the density of states, spin-polarised): 7.4 min on 16 vCPUs (Intel Xeon)."]}}